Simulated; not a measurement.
{"formula": "Ni3AlSi2", "space_group": "P-3m1", "property": "orbital make-up of the electronic states", "method": {"name": "r²SCAN, with Löwdin's projections of the states", "program": "our DFT code", "known_error": "In our tests on 61 crystals, our DFT code and VASP agreed within 0.05 eV on a centre and 1 point on a share nine times in ten, but another choice of orbitals often changes a share by 10 to 60% of itself, and typically moves a centre by 0.1 eV, or by 0.3 for an early metal's d and 0.7 for a metal's p."}, "notes": ["Our DFT code projects the states on free atoms' orbitals, made orthogonal by Löwdin's method, and our own script averages over energy, so counts and shares are approximate.", "A shell's centre is the mean energy of the middle 80% of its filled states, over all its element's atoms, and its marks are the means around their 10% and 90% points. Its count includes its share of the bonds, so a formally empty shell has one too.", "Energies are from the Fermi level, and states are counted down to −12 eV, or −17 for Al 3p and Si 3p. A shell may have gaps between its marks, so its centre is a mean and needn't be a level. Weight in a distant band can pull a mark far out, and the centre too.", "Densities of states are of both spins, and are converged to about 5%, except beside narrow peaks and in dips. Those at the Fermi level are averaged over about 0.1 eV, so beside a steep edge they take in its tail.", "The rest of the states lies in shells that aren't named, such as most elements' outer s, or in no orbital, as between the atoms. Most metals' empty p shells aren't projected on, so their neighbours' counts and shares take in part of that weight."], "structure": {"cell": {"a": 3.964, "c": 4.887}, "sites": [["Ni", "1a", 0, 0, 0], ["Ni", "2d", "1/3", "2/3", 0.3023], ["Al", "1b", 0, 0, 0.5], ["Si", "2d", "1/3", "2/3", 0.8156]], "relaxed_in": "r²SCAN", "starting_structure": "a calculated one from the Alexandria database"}, "values": {"filled_shells": {"Ni 3d": {"electrons_per_atom": 8.9, "centre_eV": -3.04, "lower_mark_eV": -5.2, "upper_mark_eV": -1.4}, "Al 3p": {"electrons_per_atom": 2.4, "centre_eV": -5.93, "lower_mark_eV": -11.4, "upper_mark_eV": -1.6}, "Si 3p": {"electrons_per_atom": 3.0, "centre_eV": -5.67, "lower_mark_eV": -9.5, "upper_mark_eV": -1.6}}, "states_at_the_fermi_level_per_eV_per_atom": 0.22, "mean_states_per_eV_per_atom_in_ranges_from_the_fermi_level": {"−1.5 to 0 eV": 0.52, "−0.3 to 0 eV": 0.27, "0 to 0.3 eV": 0.2, "0 to 1.5 eV": 0.33}, "shares_at_the_fermi_level_percent": {"Ni 3d": 47, "Si 3p": 27, "Al 3p": 10, "the rest": 17}, "states_at_the_fermi_level_per_eV_per_atom_of_its_element": {"Ni 3d": 0.2, "Al 3p": 0.13, "Si 3p": 0.18}}, "ground_state": {"method": "r²SCAN", "program": "our DFT code", "energy_above_hull_meV_per_atom": 88, "magnetic_order": "none"}, "notes_on_the_results": {"notes": ["Within 1.5 eV of the Fermi level the density of states, per eV and atom and averaged over about 0.1 eV, is highest (1.09) at −1.30 eV. It stays above half of that from −1.63 to −0.98 eV, which reaches beyond those 1.5 eV. Within 1.5 eV of the Fermi level it is lowest (0.15) at +0.50 eV."]}, "run_times": {"this_property": ["Our DFT code, r²SCAN single point with density of states (6 atoms, 700 k-points, 5,054-point k-mesh for the density of states): 37 s on 4 vCPUs (AMD EPYC)."]}}